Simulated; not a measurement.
{"formula": "Li8NpSe6", "space_group": "R-3", "property": "altermagnetism and spin splitting", "method": {"name": "r²SCAN", "program": "dft", "known_error": "Its classing of a given order agreed with a second analysis for all 137 antiferromagnets in our tests, so it is as sure as the calculated order and structure."}, "notes": ["These values belong to the calculated collinear order, which may well not be the real one, and another order would have others.", "The values leave out spin–orbit coupling.", "The remaining notes are on the crystal's structure and ground state.", "A partly filled 5f shell has several states in r²SCAN, and a calculation can end in one that is up to 0.1 eV per atom above the lowest, with another gap and another ranking of the magnetic orders.", "The moments on neptunium are the spins alone, without the orbital moment, which opposes the spin and is usually as large or larger. The real moments on neptunium, and their order, may be quite different, or they may vanish.", "r²SCAN puts the filled 5f levels of neptunium too high and the empty ones too low, so the real gap may be much wider than r²SCAN's.", "With spin–orbit coupling a gap in r²SCAN is usually too narrow, so it needn't be nearer the real one than the gap without.", "r²SCAN can choose the wrong magnetic order, or give one to a crystal that really has none."], "caution": "The crystal's structure or ground state is in some doubt; see the notes after the results.", "values": {"is_altermagnet": false, "largest_spin_moment_within_a_sphere_μB": 3.05}, "structure": {"cell": {"a": 7.174, "c": 20.128}, "sites": [["Li", "6c", 0, 0, 0.3365], ["Li", "18f", 0.0078, 0.3497, 0.877], ["Np", "3a", 0, 0, 0], ["Se", "18f", 0.0053, 0.3263, 0.0806]], "relaxed_in": "r²SCAN", "starting_structure": "a calculated one from the Alexandria database"}, "ground_state": {"method": "r²SCAN", "program": "dft", "energy_above_hull_meV_per_atom": 3, "magnetic_order": "antiferromagnetic"}, "notes_on_the_results": {"notes": ["In the calculated order, spins are opposed in 2/3 of the Np–Np pairs at 7.17 Å and in 2/3 at 7.88 Å. The real crystal's pattern can be another.", "It isn't an altermagnet, since a translation takes one spin's atoms to the other's, which makes the two spins' bands the same at every k-point. None of the orders that were searched is one.", "The remaining notes are on the crystal's structure and ground state.", "The spins lie 7.2 Å or more apart and hardly couple, so they would be paramagnetic at all but the lowest temperatures.", "The ground state's band edges weren't searched for again with spin–orbit coupling, so its gap with that may be too wide."]}}